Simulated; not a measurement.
{"formula": "Ag2CdSnSe2S2", "space_group": "Fmm2", "property": "pair of antisites", "of": {"defect": "Ag and Cd on each other's sites", "charge": 0}, "method": {"name": "r²SCAN+rVV10 supercell, relaxed in a fixed cell", "program": "dft", "known_error": "It wasn't checked against measurement; in our tests larger cells changed it by up to 0.52 eV, and may change it by more where the two atoms aren't neighbours or leave their sites."}, "notes": ["Two nearby atoms of unlike elements, from among Ag, Cd and Sn, were exchanged in a supercell of 64 atoms that repeats every 11.7 Å, and all atoms were relaxed in the fixed cell.", "Only the neutral defect was calculated, though in a crystal with a gap a charged one may cost less.", "The values leave out spin–orbit coupling.", "The remaining notes are on the crystal's structure and ground state.", "r²SCAN+rVV10 puts Cu's and Ag's filled d levels too high, so such a compound's gap is typically 0.6 to 1.1 eV too narrow, and can close."], "values": {"energy_to_exchange_two_nearby_atoms_eV": 0.16}, "structure": {"cell": {"a": 8.147, "b": 8.372, "c": 12.096}, "sites": [["Ag", "8b", 0.25, 0.25, 0], ["Cd", "4a", 0, 0, 0.2307], ["Sn", "4a", 0, 0, 0.7364], ["Se", "8c", 0, 0.2445, 0.8604], ["S", "8d", 0.2376, 0, 0.6143]], "relaxed_in": "r²SCAN+rVV10", "starting_structure": "a calculated one from the Open Quantum Materials Database"}, "ground_state": {"method": "r²SCAN+rVV10", "program": "dft", "energy_above_hull_meV_per_atom": 24, "magnetic_order": "none"}, "notes_on_the_results": {"notes": ["The cheapest pair is Ag–Cd (4.04 Å), whose exchange takes 0.16 eV.", "The mean distance to the atoms that were nearest to each site goes from 2.58 to 2.60 Å with Cd on Ag's site (2 Se and 2 S) and from 2.61 to 2.60 Å with Ag on Cd's site (2 Se and 2 S, which end at 2.50 to 2.70 Å).", "The crystal's gap in r²SCAN+rVV10 is 0.31 eV, and the swap leaves no level deep in it, and no free electrons or holes.", "A learned potential (PET-OMat) gave DFT its first guesses, and found no other low minimum by pushing the atoms around this pair, leaving aside any in which it goes back. Also relaxed: Ag–Cd (4.37 Å), at the same energy. Further pairs were relaxed only with that potential, which puts Cd–Sn (4.07 Å), Cd–Sn (4.19 Å), Ag–Sn (4.32 Å) and Ag–Sn (4.09 Å) higher, though it can misrank them."]}, "run_times": {"this_property": ["The learned potential PET-OMat, relaxations of a supercell with an antisite pair (64 atoms, 6 defect positions): 41 s on 16 vCPUs (Intel Xeon).", "r²SCAN+rVV10 relaxation in a fixed cell, 3 runs (64 atoms, 9 k-points, 7 steps): 1.8 to 2.2 min each on 16 vCPUs (Intel Xeon), summing to 6.1 min.", "r²SCAN+rVV10 single point, 6 runs (64 atoms): from 2.1 min to 2.9 min (both of those: 9 k-points, spin-polarised) on 16 vCPUs (Intel Xeon), summing to 15 min.", "r²SCAN+rVV10 single point (8 atoms, 72 k-points): 17 s on 4 vCPUs (Intel Xeon).", "Together these used 5.7 vCPU-hours.", "Its runs, timed or not, include those on the perfect crystal."]}}